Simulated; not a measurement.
{"material": "amorphous SiO₂/largely crystalline HfO₂ with an oxide layer of 50% Sc and 50% Tc", "family": "dipole layers between amorphous silica and largely crystalline hafnia", "design": {"dopant": "Sc", "codopant": "Tc", "share": 50}, "added_cations_1e14_per_cm2": {"Sc": 3.63, "Tc": 3.63}, "method": "Learned potentials made this structure. NEP89 quenched the two films, and PET-MAD relaxed them, and then, with every mass set to 25 u, melted the middle of the stack at 5000 K, held it at 3200 K for 4.5 ps, cooled it to 1400 K in 9 ps and then to 100 K, and relaxed it. r²SCAN at 500 eV (PAW, Γ point, dipole correction) then relaxed it for up to 12 steps, towards 0.12 eV/Å. Atoms tagged 0 stayed where the potentials put them, and those tagged 2 moved as one body. The undoped stacks' and crystalline oxides' values were calculated beforehand in the DFT code, with the same PAW files. A threshold shift is the vacuum step of a blank, which is the same stack with a layer of HfO₂, less this stack's. In trials with Tc alone, no chain of bonds joined the silica to the hafnia in 8 of 11 cells. The shift of such a cell is that of two separate faces with the oxide between them, and not of a bonded gate stack.", "check_against_measurements": "This method missed its check: for six elements, differences between mean shifts were 0.32 V off, where 0.25 was allowed and predicting no change gives 0.44. That supports a large change's direction, and not its size. The other quantities are unchecked. Measured with Sc alone, in other stacks: −0.05 V for a whole film of its oxide, with fixed charge taken out (Adachi et al., ECS Transactions 11(4), 157, 2007). No measured shift was compared for Tc.", "limits": "There is no silicon channel, gate metal or fixed charge, and the layer was put at the interface by hand. The potentials have no explicit long-range electrostatics. PET-MAD's energies favour large dipoles more than r²SCAN's do, so it probably exaggerates differences between layers. The slab's free faces can set its gap. The melt's height is fixed by an assumed volume for each oxide, which the added thickness mostly repeats.", "note": "This is one small glass. Its step scatters from glass to glass by 0.6 to 1.2 V, depending on the layer, so only the mean of many is a prediction. A state's shares are as the DFT code divides it among the atoms, and another division would give other shares.", "zero_of_the_shifts": "The blank only adds HfO₂ to HfO₂, which should shift nothing, yet its vacuum step lies 0.26 ± 0.05 V from that of the stack with no layer, for an unknown cause. So the zero of these shifts is unsure by about that much, and those from the blank were mostly more negative than the measured ones. This layer's mean shift is negative from the blank and positive from the stack with no layer, so the calculation doesn't show which way it moves a threshold.", "threshold_shift_of_all_cells_V": {"mean": -0.241, "standard_error": 0.084, "cells": 105, "mean_from_the_stack_with_no_layer": 0.039}, "r2SCAN": {"vacuum_step_hafnia_less_silica_eV": -3.044, "slab_gap_eV": 0.784, "highest_filled_state_shares": {"O": 0.94, "Si": 0.03, "Hf": 0.0, "Tc": 0.0, "Sc": 0.02}, "lowest_empty_state_shares": {"O": 0.46, "Si": 0.0, "Hf": 0.03, "Tc": 0.5, "Sc": 0.01}, "threshold_shift_V": 1.219, "largest_force_left_eV_per_angstrom": 0.109, "dopants": {"Sc": {"effective_coordination_number": 4.54, "oxygen_bond_angstrom": 2.066, "share_of_its_oxygens_on_Si": 0.26, "share_of_its_oxygens_on_Hf": 0.68}, "Tc": {"effective_coordination_number": 4.11, "oxygen_bond_angstrom": 1.744, "share_of_its_oxygens_on_Si": 0.06, "share_of_its_oxygens_on_Hf": 0.5}}, "Si_O_Si_bridges": 45, "oxygens_on_one_Si": 6, "O_O_bonds": 0}, "structure_from_the_learned_potentials": {"cell_angstrom": [10.5, 10.5, 31.0], "elements": "O Si O O O O O O Si Si O O O Si O O O Si O O Si O O O Si Si O Si Si Si Si O O O O O O Si Si O Si O Si O O O O O Si Si O O O Si O O O Si O O Si O Si O O Si Si O O O O O Hf O O O Hf O O O O O O O O O Hf O Hf O O O O O O O Hf O O O O O Hf O Hf O O O Hf O Hf Hf Hf O O O Hf O Hf Hf O O O Hf Hf O Hf O Hf O O Hf O O O Hf O Hf Hf Hf O Hf O O O O O O Tc O Tc O O Sc O O O O O O Tc Sc Tc O Sc O O O O O Sc O", "tags": "1100001100011111010100011011000110001000100101011100010010010101011010002121112222112222121221221112211112122222121211112112212221221111121221111111111111111111111111111111", "positions_angstrom": [[9.219, 6.27, 12.319], [0.838, 1.054, 9.552], [7.84, 9.416, 5.933], [8.157, 5.403, 7.722], [1.144, 0.239, 6.18], [3.814, 4.537, 5.92], [6.675, 0.895, 9.983], [4.19, 0.037, 10.157], [5.002, 1.686, 6.455], [2.759, 5.348, 6.883], [5.724, 2.92, 5.71], [2.762, 9.825, 12.68], [6.101, 8.814, 10.594], [3.015, 8.218, 13.171], [8.279, 3.877, 12.26], [4.913, 8.889, 18.384], [7.448, 3.324, 9.231], [9.569, 4.766, 11.724], [1.737, 1.59, 8.302], [2.848, 8.002, 14.762], [8.158, 5.497, 6.095], [0.932, 2.723, 5.982], [3.029, 6.828, 6.302], [9.38, 4.874, 10.106], [8.095, 6.945, 13.321], [9.995, 9.21, 8.985], [9.902, 8.641, 10.477], [1.799, 3.116, 11.518], [6.322, 9.556, 6.499], [4.019, 7.942, 6.917], [8.679, 4.283, 8.773], [5.085, 5.556, 10.321], [10.114, 1.363, 16.432], [1.177, 5.092, 6.782], [6.14, 9.698, 8.117], [0.122, 8.522, 5.937], [1.425, 2.152, 14.476], [4.744, 5.787, 8.779], [5.435, 4.437, 6.164], [9.903, 0.354, 9.035], [4.605, 4.219, 11.152], [5.652, 0.36, 5.839], [0.051, 3.935, 6.56], [2.989, 4.229, 11.334], [9.838, 3.474, 7.954], [5.049, 2.946, 10.28], [8.956, 8.503, 7.973], [4.526, 7.853, 12.649], [3.675, 0.348, 11.73], [6.202, 2.308, 9.355], [4.578, 7.365, 8.354], [5.369, 8.294, 6.085], [9.338, 4.465, 5.606], [6.967, 4.218, 13.166], [8.583, 6.984, 5.695], [2.973, 9.179, 6.826], [1.48, 10.483, 10.568], [1.333, 9.26, 6.784], [5.412, 1.902, 8.001], [5.18, 10.374, 12.464], [9.041, 8.372, 6.351], [5.493, 4.197, 12.495], [1.845, 1.586, 6.682], [7.147, 5.698, 13.797], [5.596, 4.886, 7.726], [5.762, 8.822, 12.192], [5.736, 10.09, 9.665], [3.397, 1.702, 6.273], [0.812, 2.443, 10.423], [3.217, 5.222, 8.466], [0.969, 8.95, 8.34], [6.674, 5.241, 5.465], [6.502, 7.781, 25.108], [3.594, 7.41, 20.439], [10.458, 6.042, 25.482], [4.551, 2.375, 17.494], [7.0, 9.472, 18.397], [1.635, 2.464, 21.591], [2.4, 9.538, 25.529], [5.205, 9.53, 25.478], [2.719, 4.283, 23.705], [10.499, 4.294, 23.518], [0.548, 0.803, 19.573], [3.66, 9.969, 21.885], [2.401, 6.033, 25.523], [7.974, 0.784, 23.717], [6.5, 0.782, 25.105], [7.646, 9.535, 25.535], [0.294, 3.748, 21.406], [0.005, 0.785, 23.521], [8.918, 7.486, 14.594], [10.451, 2.546, 25.472], [2.724, 0.783, 23.714], [2.314, 8.852, 18.272], [5.255, 7.775, 23.52], [7.977, 7.788, 23.724], [6.669, 2.368, 18.605], [6.356, 0.539, 19.661], [1.877, 2.168, 17.761], [5.248, 4.28, 23.512], [2.394, 2.538, 25.524], [6.561, 9.73, 21.72], [5.096, 0.78, 21.338], [9.11, 9.428, 21.918], [10.475, 7.501, 21.405], [0.007, 7.799, 23.529], [4.276, 2.579, 22.007], [7.971, 4.289, 23.712], [3.839, 6.032, 23.995], [7.642, 2.535, 25.523], [9.089, 6.038, 24.008], [1.251, 4.287, 25.102], [8.203, 0.591, 21.054], [5.254, 0.777, 23.517], [1.104, 9.13, 20.893], [5.204, 6.026, 25.474], [6.912, 7.651, 21.811], [7.049, 4.282, 19.566], [7.133, 6.108, 18.753], [9.225, 7.352, 16.493], [5.2, 2.533, 25.471], [2.62, 6.51, 17.895], [8.792, 9.87, 19.243], [1.257, 7.788, 25.112], [1.251, 0.787, 25.106], [5.921, 5.935, 21.515], [3.84, 9.534, 24.0], [7.647, 6.031, 25.533], [9.084, 2.538, 23.998], [0.111, 3.85, 19.267], [10.456, 9.546, 25.492], [3.835, 2.534, 23.994], [8.52, 1.94, 19.281], [7.141, 7.769, 19.835], [3.308, 1.082, 19.854], [10.261, 2.107, 18.377], [8.736, 6.495, 21.865], [6.497, 4.282, 25.1], [0.399, 9.355, 18.948], [9.093, 9.538, 24.012], [2.725, 7.786, 23.717], [5.847, 3.848, 21.405], [2.921, 4.03, 19.263], [6.818, 2.093, 21.642], [0.085, 10.352, 13.842], [1.77, 7.595, 12.367], [7.234, 2.974, 16.758], [10.422, 8.914, 16.935], [3.815, 7.538, 18.798], [0.858, 5.75, 21.126], [3.326, 2.483, 18.711], [6.889, 0.592, 17.182], [8.878, 5.756, 17.828], [0.47, 5.744, 18.522], [7.922, 0.615, 14.753], [5.12, 6.33, 18.395], [0.535, 4.102, 12.161], [0.518, 6.385, 16.588], [7.396, 7.834, 17.268], [6.919, 3.055, 14.282], [6.825, 1.652, 15.481], [1.821, 7.962, 16.415], [0.741, 0.781, 15.14], [1.983, 10.37, 15.85], [1.883, 0.49, 21.467], [7.135, 8.187, 12.837], [5.268, 1.148, 15.169], [5.091, 2.86, 19.792], [2.897, 1.82, 11.952], [9.323, 2.422, 21.851], [0.715, 9.16, 11.824], [10.283, 7.452, 19.349]]}, "structure_after_r2SCAN": {"cell_angstrom": [10.5, 10.5, 31.0], "elements": "O Si O O O O O O Si Si O O O Si O O O Si O O Si O O O Si Si O Si Si Si Si O O O O O O Si Si O Si O Si O O O O O Si Si O O O Si O O O Si O O Si O Si O O Si Si O O O O O Hf O O O Hf O O O O O O O O O Hf O Hf O O O O O O O Hf O O O O O Hf O Hf O O O Hf O Hf Hf Hf O O O Hf O Hf Hf O O O Hf Hf O Hf O Hf O O Hf O O O Hf O Hf Hf Hf O Hf O O O O O O Tc O Tc O O Sc O O O O O O Tc Sc Tc O Sc O O O O O Sc O", "tags": "1100001100011111010100011011000110001000100101011100010010010101011010002121112222112222121221221112211112122222121211112112212221221111121221111111111111111111111111111111", "positions_angstrom": [[9.305, 6.261, 12.329], [0.849, 1.03, 9.543], [7.84, 9.416, 5.933], [8.157, 5.403, 7.722], [1.144, 0.239, 6.18], [3.814, 4.537, 5.92], [6.717, 0.903, 9.972], [4.255, -0.008, 10.168], [5.002, 1.686, 6.455], [2.759, 5.348, 6.883], [5.724, 2.92, 5.71], [2.863, 9.754, 12.63], [6.251, 8.842, 10.599], [3.16, 8.142, 13.059], [8.304, 3.894, 12.253], [5.279, 8.997, 18.296], [7.448, 3.324, 9.231], [9.62, 4.753, 11.711], [1.737, 1.59, 8.302], [3.025, 7.904, 14.652], [8.158, 5.497, 6.095], [0.932, 2.723, 5.982], [3.029, 6.828, 6.302], [9.395, 4.871, 10.106], [8.198, 6.954, 13.332], [9.995, 9.21, 8.985], [9.923, 8.618, 10.473], [1.834, 3.068, 11.524], [6.322, 9.556, 6.499], [4.019, 7.942, 6.917], [8.679, 4.283, 8.773], [5.092, 5.553, 10.316], [10.487, 1.215, 16.459], [1.177, 5.092, 6.782], [6.14, 9.698, 8.117], [0.122, 8.522, 5.937], [1.475, 2.031, 14.274], [4.744, 5.787, 8.779], [5.435, 4.437, 6.164], [9.903, 0.354, 9.035], [4.62, 4.214, 11.131], [5.652, 0.36, 5.839], [0.051, 3.935, 6.56], [3.01, 4.19, 11.342], [9.838, 3.474, 7.954], [5.074, 2.928, 10.295], [8.956, 8.503, 7.973], [4.689, 7.828, 12.58], [3.762, 0.322, 11.726], [6.213, 2.302, 9.341], [4.578, 7.365, 8.354], [5.369, 8.294, 6.085], [9.338, 4.465, 5.606], [6.984, 4.288, 13.107], [8.583, 6.984, 5.695], [2.973, 9.179, 6.826], [1.51, 10.45, 10.539], [1.333, 9.26, 6.784], [5.412, 1.902, 8.001], [5.269, 10.376, 12.472], [9.041, 8.372, 6.351], [5.507, 4.245, 12.477], [1.845, 1.586, 6.682], [7.189, 5.743, 13.77], [5.596, 4.886, 7.726], [5.903, 8.847, 12.188], [5.803, 10.085, 9.661], [3.397, 1.702, 6.273], [0.835, 2.398, 10.447], [3.217, 5.222, 8.466], [0.969, 8.95, 8.34], [6.674, 5.241, 5.465], [6.958, 7.914, 25.016], [3.981, 7.568, 20.325], [10.915, 6.175, 25.39], [4.995, 2.561, 17.396], [7.473, 9.555, 18.284], [2.09, 2.567, 21.524], [2.856, 9.671, 25.437], [5.661, 9.662, 25.386], [3.175, 4.416, 23.613], [10.956, 4.427, 23.427], [0.984, 0.907, 19.475], [4.1, 10.099, 21.788], [2.857, 6.165, 25.431], [8.431, 0.917, 23.626], [6.957, 0.914, 25.013], [8.103, 9.667, 25.443], [0.752, 3.841, 21.325], [0.462, 0.918, 23.43], [9.046, 7.383, 14.643], [10.907, 2.678, 25.381], [3.181, 0.916, 23.622], [2.684, 8.913, 18.118], [5.712, 7.908, 23.428], [8.434, 7.921, 23.632], [7.108, 2.38, 18.471], [6.882, 0.555, 19.62], [2.283, 2.346, 17.672], [5.704, 4.413, 23.42], [2.851, 2.67, 25.432], [7.0, 9.906, 21.742], [5.54, 0.904, 21.237], [9.497, 9.481, 21.805], [10.938, 7.639, 21.305], [0.464, 7.932, 23.437], [4.699, 2.708, 21.914], [8.428, 4.422, 23.62], [4.295, 6.165, 23.903], [8.098, 2.667, 25.432], [9.546, 6.171, 23.916], [1.707, 4.419, 25.01], [8.646, 0.723, 20.963], [5.71, 0.91, 23.425], [1.517, 9.274, 20.78], [5.66, 6.158, 25.382], [7.413, 7.895, 21.749], [7.33, 4.266, 19.432], [7.472, 6.223, 18.971], [9.536, 7.272, 16.507], [5.656, 2.666, 25.379], [3.032, 6.572, 17.832], [9.268, 10.017, 19.078], [1.713, 7.921, 25.02], [1.708, 0.92, 25.015], [6.582, 6.063, 21.154], [4.297, 9.666, 23.909], [8.103, 6.164, 25.441], [9.541, 2.671, 23.907], [0.572, 3.876, 19.231], [10.913, 9.679, 25.401], [4.292, 2.667, 23.902], [8.941, 2.065, 19.222], [7.574, 8.064, 19.812], [3.68, 1.124, 19.682], [10.674, 2.171, 18.285], [9.211, 6.635, 21.785], [6.953, 4.415, 25.008], [0.807, 9.457, 18.795], [9.55, 9.671, 23.921], [3.182, 7.919, 23.625], [6.272, 3.908, 21.256], [3.467, 4.077, 19.281], [7.276, 2.23, 21.581], [0.266, 10.09, 13.873], [1.937, 7.497, 12.252], [7.675, 3.018, 16.626], [10.752, 8.857, 16.816], [4.22, 7.633, 18.672], [1.269, 5.855, 20.937], [3.754, 2.561, 18.602], [7.303, 0.664, 17.1], [9.228, 5.818, 18.046], [0.772, 5.798, 18.594], [8.324, 0.846, 14.604], [5.521, 6.416, 18.379], [0.563, 4.062, 12.168], [0.824, 6.305, 16.621], [7.747, 7.815, 17.315], [6.888, 3.116, 14.235], [7.133, 1.734, 15.375], [2.118, 7.88, 16.335], [0.978, 0.633, 15.047], [2.339, 10.363, 15.694], [2.321, 0.593, 21.343], [7.278, 8.237, 12.879], [5.656, 0.969, 15.197], [5.54, 2.669, 19.75], [2.945, 1.772, 11.953], [9.784, 2.53, 21.761], [0.826, 9.053, 11.737], [10.674, 7.613, 19.294]]}, "run_times": ["melt and quench of 2 cells with the learned potential PET-MAD, 64 runs (172 atoms): 2,296 to 7,483 s each on 4 vCPUs (AMD EPYC, Intel Xeon).", "r²SCAN relaxation, 128 runs (172 atoms): 174 to 1,281 s each on 16 vCPUs (AMD EPYC, Intel Xeon).", "HSE06 single point, 4 runs (172 atoms): 741 to 2,002 s each on 16 vCPUs (AMD EPYC, Intel Xeon)."]}